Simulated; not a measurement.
{"formula": "WPd4Au", "space_group": "Pmmm", "property": "relaxed structure and formation energy", "method": {"name": "r²SCAN", "program": "dft", "known_error": "On alloys and other crystals with few anions or none in our tests, it missed measured formation enthalpies by 0.05 eV per atom and volumes by 1.5% on average. Its competing phases and elements may have used any of our builds. Put on one zero, their energies agreed within 0.13 meV per atom in nine of ten, but about one magnetic run in fifty ended in another state."}, "notes": ["A learned potential took the relaxation's first steps, and DFT finished it. No distortion of lower symmetry was looked for, except any that an order of spins or orbitals brings, so the crystal may be unstable against one.", "The values with spin–orbit coupling rest on a further run, with no atom moved. All the others leave it out.", "The hull is built from a list of measured and predicted phases of these elements, in the same method. Most of those were relaxed by a learned potential and then loosely by DFT, which in a few left the potential's cell as it was.", "In our tests the cohesive energies of 22 transition metals missed by 0.4 eV per atom on average, and a compound carries its elements' errors in proportion.", "The states at the Fermi level are averaged over about 0.1 eV.", "A label such as Pd1 counts that element's sites, in the structure's order.", "The formation energy is relative to bcc W, fcc Pd (ferromagnetic in r²SCAN, unlike the real metal; the moments lower that metal by about 10 meV per Pd atom) and fcc Au.", "Our list of phases has no other structure of this formula, so none was compared."], "structure": {"cell": {"a": 2.784, "b": 3.987, "c": 8.268}, "sites": [["W", "1a", 0, 0, 0], ["Pd", "2q", 0, 0, 0.3205], ["Pd", "2t", 0.5, 0.5, 0.1598], ["Au", "1h", 0.5, 0.5, 0.5]], "relaxed_in": "r²SCAN", "before_relaxation": {"source": "a calculated one from the Alexandria database", "space_group": "Pmmm", "cell": {"a": 2.804, "b": 4.024, "c": 8.368}, "sites": [["W", "1a", 0, 0, 0], ["Pd", "2q", 0, 0, 0.3206], ["Pd", "2t", 0.5, 0.5, 0.1595], ["Au", "1h", 0.5, 0.5, 0.5]]}}, "values": {"formation_energy_eV_per_atom": -0.083, "energy_above_hull_meV_per_atom": 20, "cohesive_energy_eV_per_atom": 4.71, "band_gap_eV": 0.0, "states_at_fermi_level_per_eV_per_atom": 0.53, "unenhanced_sommerfeld_coefficient_mJ_per_K2_per_mol_of_atoms": 1.26, "density_g_per_cm3": 14.59, "volume_Å3_per_atom": 15.3, "magnetic_order": "none", "formation_energy_with_spin_orbit_eV_per_atom": -0.08, "band_gap_with_spin_orbit_eV": 0.0, "states_at_fermi_level_with_spin_orbit_per_eV_per_atom": 0.54, "dimensions_of_bonding": 3, "is_polar": false, "nearest_neighbours_Å": {"Pd–Pd": 2.64, "W–Pd": 2.65, "Au–Au": 2.78}, "neighbours": {"W": "10 Pd (2 at 2.65 and 8 at 2.77 Å) and 2 W at 2.78 Å [cuboctahedron]", "Pd1": "1 W at 2.65 Å, 7 Pd (4 at 2.77, 2 at 2.78 and 1 at 2.97 Å) and 4 Au at 2.85 Å [cuboctahedron]", "Pd2": "7 Pd (1 at 2.64, 4 at 2.77 and 2 at 2.78 Å), 4 W at 2.77 Å and 1 Au at 2.81 Å [cuboctahedron]", "Au": "2 Au at 2.78 Å and 10 Pd (2 at 2.81 and 8 at 2.85 Å) [cuboctahedron]"}, "lowest_mixture_of_other_formulas": [{"formula": "WPd6Au", "space_group": "P4/mmm", "share_of_atoms": 0.842, "formation_energy_eV_per_atom": -0.11, "structure_is_from": "OQMD"}, {"formula": "Pd4Au7", "space_group": "P-1", "share_of_atoms": 0.097, "formation_energy_eV_per_atom": -0.107, "structure_is_by_analogy": true}, {"formula": "W", "share_of_atoms": 0.061}], "energy_above_that_mixture_meV_per_atom": 20}, "notes_on_the_results": {"notes": ["No lower state came from starting with parallel or opposed spins."]}, "run_times": {"relaxation_and_ground_state": ["The learned potential PET-MAD, first guess at the structure, which DFT may not use (6 atoms): 11 s on 4 vCPUs (Intel Xeon).", "r²SCAN single point, 14 runs: from 8 s (6 atoms, 400 k-points, light settings) to 22 s (12 atoms, 189 k-points, spin-polarised, light settings) on 4 vCPUs (AMD EPYC), summing to 3.1 min.", "r²SCAN relaxation (6 atoms, 420 k-points, 5 steps): 15 s on 4 vCPUs (AMD EPYC).", "r²SCAN relaxation (6 atoms, 936 k-points, 4 steps): 13 s on 16 vCPUs (AMD EPYC).", "r²SCAN single point with band energies (6 atoms, 480 k-points, bands at 408 k-points): 8 s on 16 vCPUs (AMD EPYC).", "r²SCAN single point with density of states (6 atoms, 216 k-points, 1,728-point k-mesh for the density of states): 18 s on 4 vCPUs (AMD EPYC).", "r²SCAN+SOC single point with density of states (6 atoms, 216 k-points, 1,728-point k-mesh for the density of states): 21 s on 16 vCPUs (AMD EPYC).", "Together these used 27 vCPU-minutes."]}}